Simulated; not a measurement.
{"material": "amorphous Zr₀.₆Lu₀.₄O₁.₅₄N₀.₁₇ on 4H-SiC", "family": "amorphous insulators on GaN and silicon carbide", "design": {"channel": "4H-SiC", "host": "Zr", "guest": "Lu", "share": 0.4, "nitrogen": 0.1}, "what": "one periodic stack of amorphous Zr₀.₆Lu₀.₄O₁.₅₄N₀.₁₇ and 4H-SiC(0001), with two interfaces", "formula": "Lu14Zr21C120H24N8O63Si120", "method": "Quenched from the melt with the learned potential PET-MAD, and partly relaxed in r²SCAN with the channel's inner planes held. The barriers use this stack's line-up, HSE06 edges for the channel, and dielectric-dependent PBE0 edges for the vibrating glass. The channel is two mirrored halves, whose backs are capped with hydrogen and face each other across a gap.", "check_against_measurements": {"summary": "Barriers for holes were compared with 18 photoemission values from three groups, mostly of simple oxides on GaN. A change of insulator within one group's values was 0.63 eV off, against 1.03 eV for predicting no change, but among the metal oxides alone it was hardly better than predicting no change. Barriers for electrons failed the same check (1.6 eV off, no better than no change), and oxynitrides, the interface's own dipole and the other properties are unchecked.", "properties": {"barrier for holes": {"bar": "missed, with an error in a change of 0.63 eV, where 0.5 was allowed and predicting no change gives 1.03", "least_change_taken_as_resolved": "0.65 eV"}}, "failed": {"barrier for electrons": "an error in a change of 1.63 eV, against a bar of 0.50 and 1.60 for predicting no change"}}, "known_limit": "Against 12 measured cases on GaN and SiC, ten of this method's conduction edges were within about 0.8 eV, as often high as low. MgO's was about 3 eV too low, and that of an oxide of Al and Ti 1.5 eV too high. So a change in the barrier for electrons between insulators was no better than predicting none.", "caveats": ["By our own rule, a cell is partly crystallised if its cations' strongest Bragg peak is over half a perfect crystal's. Glassy ones have 0.15 to 0.4 of it, and some lie between.", "The hybrid's gaps of these glasses can miss those of real films by about 2 eV either way. Silica's is 9.9 eV against a measured 8.9 (Afanas'ev and Stesmans, 2000), and MgO's barriers on GaN are 2.3 eV for holes and 0.1 for electrons, against a measured 1.2 and 2.8 (Supardan and colleagues, 2019)."], "quench_ps": 13.8, "partly_crystallised": false, "strongest_bragg_peak_of_the_cations": 0.266, "barriers_ev": {"electrons": 0.088, "holes": 1.733}, "r2scan_gap_at_one_k_point_ev": 2.155, "largest_force_left_ev_angstrom": 0.028, "structure_from_learned_potential": {"lattice_angstrom": [[9.228, 5.328, 0.0], [-9.228, 5.328, 0.0], [0.0, 0.0, 44.248]], "sites_fractional": [["Si", 0.0001, 0.5024, 0.6189], ["Si", 0.1677, 0.8373, 0.6188], ["Si", 0.0013, 0.0032, 0.6174], ["Si", 0.1663, 0.3362, 0.6185], ["Si", 0.3327, 0.6702, 0.6195], ["Si", 0.331, 0.1697, 0.6187], ["Si", 0.4984, 0.5049, 0.6211], ["Si", 0.6709, 0.8374, 0.6211], ["Si", 0.502, 0.0047, 0.6205], ["Si", 0.6685, 0.3379, 0.6194], ["Si", 0.8335, 0.6675, 0.6193], ["Si", 0.8349, 0.1712, 0.619], ["C", 0.1666, 0.67, 0.6052], ["C", 0.3349, 0.004, 0.6053], ["C", 0.1673, 0.17, 0.6041], ["C", 0.3338, 0.504, 0.6053], ["C", 0.5032, 0.8371, 0.6065], ["C", 0.4998, 0.3373, 0.6063], ["C", 0.6664, 0.6695, 0.6063], ["C", 0.8333, 0.0026, 0.6053], ["C", 0.6673, 0.1703, 0.6053], ["C", 0.8334, 0.5021, 0.6048], ["C", 0.0001, 0.8343, 0.6048], ["C", 0.0003, 0.3361, 0.6049], ["Si", 0.1666, 0.6672, 0.5625], ["Si", 0.3338, 0.0007, 0.5625], ["Si", 0.167, 0.1673, 0.5619], ["Si", 0.3337, 0.5009, 0.5627], ["Si", 0.501, 0.834, 0.5631], ["Si", 0.4999, 0.3342, 0.5629], ["Si", 0.6661, 0.6672, 0.563], ["Si", 0.8326, 0.0, 0.5625], ["Si", 0.6665, 0.1672, 0.5626], ["Si", 0.8332, 0.5001, 0.5624], ["Si", 0.9999, 0.833, 0.5623], ["Si", 0.9999, 0.3337, 0.5623], ["C", 0.1667, 0.5, 0.5483], ["C", 0.3333, 0.8333, 0.5483], ["C", 0.1667, 1.0, 0.5483], ["C", 0.3333, 0.3333, 0.5483], ["C", 0.5, 0.6667, 0.5483], ["C", 0.5, 0.1667, 0.5483], ["C", 0.6667, 0.5, 0.5483], ["C", 0.8333, 0.8333, 0.5483], ["C", 0.6667, 1.0, 0.5483], ["C", 0.8333, 0.3333, 0.5483], ["C", 0.0, 0.6667, 0.5483], ["C", 0.0, 0.1667, 0.5483], ["Si", 0.1667, 0.5, 0.5055], ["Si", 0.3333, 0.8333, 0.5055], ["Si", 0.1667, 1.0, 0.5055], ["Si", 0.3333, 0.3333, 0.5055], ["Si", 0.5, 0.6667, 0.5055], ["Si", 0.5, 0.1667, 0.5055], ["Si", 0.6667, 0.5, 0.5055], ["Si", 0.8333, 0.8333, 0.5055], ["Si", 0.6667, 1.0, 0.5055], ["Si", 0.8333, 0.3333, 0.5055], ["Si", 0.0, 0.6667, 0.5055], ["Si", 0.0, 0.1667, 0.5055], ["C", 0.1667, 0.6667, 0.4913], ["C", 0.3333, 0.0, 0.4913], ["C", 0.1667, 0.1667, 0.4913], ["C", 0.3333, 0.5, 0.4913], ["C", 0.5, 0.8333, 0.4913], ["C", 0.5, 0.3333, 0.4913], ["C", 0.6667, 0.6667, 0.4913], ["C", 0.8333, 0.0, 0.4913], ["C", 0.6667, 0.1667, 0.4913], ["C", 0.8333, 0.5, 0.4913], ["C", 0.0, 0.8333, 0.4913], ["C", 0.0, 0.3333, 0.4913], ["Si", 0.1667, 0.6667, 0.4486], ["Si", 0.3333, 0.0, 0.4486], ["Si", 0.1667, 0.1667, 0.4486], ["Si", 0.3333, 0.5, 0.4486], ["Si", 0.5, 0.8333, 0.4486], ["Si", 0.5, 0.3333, 0.4486], ["Si", 0.6667, 0.6667, 0.4486], ["Si", 0.8333, 0.0, 0.4486], ["Si", 0.6667, 0.1667, 0.4486], ["Si", 0.8333, 0.5, 0.4486], ["Si", 0.0, 0.8333, 0.4486], ["Si", 0.0, 0.3333, 0.4486], ["C", 1.0, 0.5, 0.4345], ["C", 0.1667, 0.8333, 0.4345], ["C", 0.0, 0.0, 0.4345], ["C", 0.1667, 0.3333, 0.4345], ["C", 0.3333, 0.6667, 0.4345], ["C", 0.3333, 0.1667, 0.4345], ["C", 0.5, 0.5, 0.4345], ["C", 0.6667, 0.8333, 0.4345], ["C", 0.5, 1.0, 0.4345], ["C", 0.6667, 0.3333, 0.4345], ["C", 0.8333, 0.6667, 0.4345], ["C", 0.8333, 0.1667, 0.4345], ["Si", 1.0, 0.5, 0.3917], ["Si", 0.1667, 0.8333, 0.3917], ["Si", 0.0, 0.0, 0.3917], ["Si", 0.1667, 0.3333, 0.3917], ["Si", 0.3333, 0.6667, 0.3917], ["Si", 0.3333, 0.1667, 0.3917], ["Si", 0.5, 0.5, 0.3917], ["Si", 0.6667, 0.8333, 0.3917], ["Si", 0.5, 1.0, 0.3917], ["Si", 0.6667, 0.3333, 0.3917], ["Si", 0.8333, 0.6667, 0.3917], ["Si", 0.8333, 0.1667, 0.3917], ["C", 0.1667, 0.6667, 0.3775], ["C", 0.3333, 0.0, 0.3775], ["C", 0.1667, 0.1667, 0.3775], ["C", 0.3333, 0.5, 0.3775], ["C", 0.5, 0.8333, 0.3775], ["C", 0.5, 0.3333, 0.3775], ["C", 0.6667, 0.6667, 0.3775], ["C", 0.8333, 0.0, 0.3775], ["C", 0.6667, 0.1667, 0.3775], ["C", 0.8333, 0.5, 0.3775], ["C", 0.0, 0.8333, 0.3775], ["C", 0.0, 0.3333, 0.3775], ["H", 0.1667, 0.6667, 0.3533], ["H", 0.3333, 0.0, 0.3533], ["H", 0.1667, 0.1667, 0.3533], ["H", 0.3333, 0.5, 0.3533], ["H", 0.5, 0.8333, 0.3533], ["H", 0.5, 0.3333, 0.3533], ["H", 0.6667, 0.6667, 0.3533], ["H", 0.8333, 0.0, 0.3533], ["H", 0.6667, 0.1667, 0.3533], ["H", 0.8333, 0.5, 0.3533], ["H", 0.0, 0.8333, 0.3533], ["H", 0.0, 0.3333, 0.3533], ["Si", 0.001, 0.503, 0.9977], ["Si", 0.1683, 0.8352, 0.0004], ["Si", 0.0024, 0.9994, 0.0002], ["Si", 0.1709, 0.3353, 0.9976], ["Si", 0.334, 0.6677, 0.9988], ["Si", 0.3329, 0.1691, 0.9991], ["Si", 0.5038, 0.5055, 0.9995], ["Si", 0.6693, 0.834, 0.0027], ["Si", 0.4973, 0.0008, 0.9999], ["Si", 0.6644, 0.3352, 0.9991], ["Si", 0.8347, 0.6674, 0.0003], ["Si", 0.8322, 0.1666, 0.0004], ["C", 0.1676, 0.6677, 0.0135], ["C", 0.3331, 0.0025, 0.014], ["C", 0.1678, 0.1686, 0.0138], ["C", 0.3355, 0.5023, 0.0133], ["C", 0.5001, 0.8348, 0.0138], ["C", 0.4991, 0.3359, 0.0135], ["C", 0.6691, 0.6674, 0.015], ["C", 0.8356, 0.0023, 0.0147], ["C", 0.6653, 0.1674, 0.0137], ["C", 0.8339, 0.5003, 0.0135], ["C", 0.0011, 0.8326, 0.0144], ["C", 0.0015, 0.3352, 0.0125], ["Si", 0.1665, 0.6664, 0.0565], ["Si", 0.3332, 0.0006, 0.0568], ["Si", 0.1671, 0.1675, 0.0565], ["Si", 0.3335, 0.5001, 0.0563], ["Si", 0.4994, 0.8334, 0.0568], ["Si", 0.4995, 0.3338, 0.0565], ["Si", 0.6669, 0.6662, 0.0574], ["Si", 0.8342, 0.001, 0.0572], ["Si", 0.6664, 0.1669, 0.0567], ["Si", 0.8337, 0.4999, 0.0564], ["Si", 0.0003, 0.833, 0.057], ["Si", 0.0006, 0.334, 0.056], ["C", 0.1667, 0.5, 0.071], ["C", 0.3333, 0.8333, 0.071], ["C", 0.1667, 1.0, 0.071], ["C", 0.3333, 0.3333, 0.071], ["C", 0.5, 0.6667, 0.071], ["C", 0.5, 0.1667, 0.071], ["C", 0.6667, 0.5, 0.071], ["C", 0.8333, 0.8333, 0.071], ["C", 0.6667, 1.0, 0.071], ["C", 0.8333, 0.3333, 0.071], ["C", 0.0, 0.6667, 0.071], ["C", 0.0, 0.1667, 0.071], ["Si", 0.1667, 0.5, 0.1138], ["Si", 0.3333, 0.8333, 0.1138], ["Si", 0.1667, 1.0, 0.1138], ["Si", 0.3333, 0.3333, 0.1138], ["Si", 0.5, 0.6667, 0.1138], ["Si", 0.5, 0.1667, 0.1138], ["Si", 0.6667, 0.5, 0.1138], ["Si", 0.8333, 0.8333, 0.1138], ["Si", 0.6667, 1.0, 0.1138], ["Si", 0.8333, 0.3333, 0.1138], ["Si", 0.0, 0.6667, 0.1138], ["Si", 0.0, 0.1667, 0.1138], ["C", 0.1667, 0.6667, 0.1281], ["C", 0.3333, 0.0, 0.1281], ["C", 0.1667, 0.1667, 0.1281], ["C", 0.3333, 0.5, 0.1281], ["C", 0.5, 0.8333, 0.1281], ["C", 0.5, 0.3333, 0.1281], ["C", 0.6667, 0.6667, 0.1281], ["C", 0.8333, 0.0, 0.1281], ["C", 0.6667, 0.1667, 0.1281], ["C", 0.8333, 0.5, 0.1281], ["C", 0.0, 0.8333, 0.1281], ["C", 0.0, 0.3333, 0.1281], ["Si", 0.1667, 0.6667, 0.1707], ["Si", 0.3333, 0.0, 0.1707], ["Si", 0.1667, 0.1667, 0.1707], ["Si", 0.3333, 0.5, 0.1707], ["Si", 0.5, 0.8333, 0.1707], ["Si", 0.5, 0.3333, 0.1707], ["Si", 0.6667, 0.6667, 0.1707], ["Si", 0.8333, 0.0, 0.1707], ["Si", 0.6667, 0.1667, 0.1707], ["Si", 0.8333, 0.5, 0.1707], ["Si", 0.0, 0.8333, 0.1707], ["Si", 0.0, 0.3333, 0.1707], ["C", 1.0, 0.5, 0.1848], ["C", 0.1667, 0.8333, 0.1848], ["C", 0.0, 0.0, 0.1848], ["C", 0.1667, 0.3333, 0.1848], ["C", 0.3333, 0.6667, 0.1848], ["C", 0.3333, 0.1667, 0.1848], ["C", 0.5, 0.5, 0.1848], ["C", 0.6667, 0.8333, 0.1848], ["C", 0.5, 1.0, 0.1848], ["C", 0.6667, 0.3333, 0.1848], ["C", 0.8333, 0.6667, 0.1848], ["C", 0.8333, 0.1667, 0.1848], ["Si", 1.0, 0.5, 0.2276], ["Si", 0.1667, 0.8333, 0.2276], ["Si", 0.0, 0.0, 0.2276], ["Si", 0.1667, 0.3333, 0.2276], ["Si", 0.3333, 0.6667, 0.2276], ["Si", 0.3333, 0.1667, 0.2276], ["Si", 0.5, 0.5, 0.2276], ["Si", 0.6667, 0.8333, 0.2276], ["Si", 0.5, 1.0, 0.2276], ["Si", 0.6667, 0.3333, 0.2276], ["Si", 0.8333, 0.6667, 0.2276], ["Si", 0.8333, 0.1667, 0.2276], ["C", 0.1667, 0.6667, 0.2419], ["C", 0.3333, 0.0, 0.2419], ["C", 0.1667, 0.1667, 0.2419], ["C", 0.3333, 0.5, 0.2419], ["C", 0.5, 0.8333, 0.2419], ["C", 0.5, 0.3333, 0.2419], ["C", 0.6667, 0.6667, 0.2419], ["C", 0.8333, 0.0, 0.2419], ["C", 0.6667, 0.1667, 0.2419], ["C", 0.8333, 0.5, 0.2419], ["C", 0.0, 0.8333, 0.2419], ["C", 0.0, 0.3333, 0.2419], ["H", 0.1667, 0.6667, 0.2661], ["H", 0.3333, 0.0, 0.2661], ["H", 0.1667, 0.1667, 0.2661], ["H", 0.3333, 0.5, 0.2661], ["H", 0.5, 0.8333, 0.2661], ["H", 0.5, 0.3333, 0.2661], ["H", 0.6667, 0.6667, 0.2661], ["H", 0.8333, 0.0, 0.2661], ["H", 0.6667, 0.1667, 0.2661], ["H", 0.8333, 0.5, 0.2661], ["H", 0.0, 0.8333, 0.2661], ["H", 0.0, 0.3333, 0.2661], ["O", 0.7447, 0.9101, 0.7925], ["O", 0.3285, 0.6638, 0.9617], ["O", 0.6253, 0.6774, 0.7296], ["Zr", 0.7434, 0.7163, 0.6919], ["O", 0.2837, 0.4348, 0.8978], ["O", 0.3249, 0.6799, 0.6561], ["O", 0.2939, 0.5039, 0.7158], ["O", 0.1709, 0.8406, 0.9625], ["O", 0.6699, 0.3398, 0.657], ["O", 0.2307, 0.8927, 0.8125], ["Zr", 0.1652, 0.2788, 0.8677], ["Zr", 0.4932, 0.1823, 0.685], ["O", 0.0056, 0.2934, 0.8467], ["N", 0.9483, 0.3694, 0.7242], ["Zr", 0.9688, 0.9194, 0.8843], ["O", 0.2925, 0.2999, 0.8335], ["Lu", 0.3429, 0.003, 0.7656], ["Lu", 0.5701, 0.8494, 0.7528], ["O", 0.323, 0.1697, 0.6569], ["O", 0.3495, 0.7782, 0.7643], ["O", 0.041, 0.6035, 0.7716], ["O", 0.3601, 0.7218, 0.8433], ["Lu", 0.0367, 0.9044, 0.8086], ["O", 0.9587, 0.7732, 0.8513], ["Zr", 0.3142, 0.378, 0.6873], ["Zr", 0.8513, 0.0972, 0.8198], ["N", 0.7791, 0.4031, 0.8811], ["O", 0.6921, 0.5044, 0.8278], ["O", 0.0533, 0.1339, 0.7838], ["Zr", 0.1876, 0.5095, 0.9326], ["N", 0.1808, 0.3406, 0.9587], ["O", 0.6611, 0.7313, 0.8531], ["Zr", 0.9917, 0.0489, 0.7413], ["O", 0.8209, 0.1561, 0.9623], ["O", 0.335, 0.1695, 0.9617], ["Zr", 0.9804, 0.7164, 0.741], ["O", 0.567, 0.0543, 0.7611], ["O", 0.6837, 0.134, 0.9087], ["Zr", 0.7622, 0.2283, 0.7524], ["O", 0.1203, 0.1282, 0.899], ["Lu", 0.6282, 0.9568, 0.9357], ["O", 0.4686, 0.3375, 0.7073], ["Zr", 0.6844, 0.0236, 0.6853], ["O", 0.4355, 0.2026, 0.9015], ["Zr", 0.9826, 0.4469, 0.8724], ["O", 0.825, 0.9395, 0.9113], ["Lu", 0.2016, 0.7954, 0.8645], ["O", 0.373, 0.232, 0.7681], ["O", 0.8283, 0.6629, 0.6561], ["Zr", 0.127, 0.9811, 0.6854], ["O", 0.543, 0.7612, 0.9095], ["O", 0.9983, 0.3266, 0.9086], ["Lu", 0.9963, 0.1462, 0.9365], ["O", 0.8349, 0.6712, 0.9626], ["O", 0.1715, 0.3359, 0.655], ["Zr", 0.0192, 0.6978, 0.9335], ["O", 0.1027, 0.928, 0.7593], ["O", 0.1769, 0.8526, 0.6563], ["N", 0.5036, 0.011, 0.6597], ["O", 0.6882, 0.8474, 0.6598], ["Zr", 0.1431, 0.5294, 0.7387], ["Lu", 0.3954, 0.3496, 0.9288], ["Lu", 0.5736, 0.4527, 0.7471], ["O", 0.5857, 0.5201, 0.9035], ["O", 0.9865, 0.034, 0.8437], ["O", 0.8635, 0.7018, 0.7853], ["O", 0.9915, 0.4976, 0.6555], ["O", 0.0461, 0.5796, 0.835], ["O", 0.674, 0.8282, 0.9657], ["Lu", 0.8588, 0.492, 0.8025], ["O", 0.6767, 0.2091, 0.706], ["Lu", 0.3363, 0.0158, 0.9298], ["O", 0.0125, 0.0038, 0.6539], ["Lu", 0.6711, 0.6797, 0.8071], ["N", 0.1233, 0.6925, 0.7134], ["O", 0.4859, 0.522, 0.7839], ["Zr", 0.861, 0.4323, 0.6905], ["N", 0.9378, 0.8655, 0.7116], ["O", 0.4894, 0.5084, 0.6584], ["O", 0.0024, 0.9927, 0.9639], ["O", 0.8287, 0.167, 0.6561], ["Lu", 0.231, 0.6652, 0.8028], ["Lu", 0.8052, 0.3267, 0.9335], ["O", 0.6587, 0.3346, 0.9626], ["O", 0.419, 0.9343, 0.8851], ["Zr", 0.2838, 0.3331, 0.7902], ["Zr", 0.6814, 0.6926, 0.9328], ["O", 0.6757, 0.0313, 0.847], ["O", 0.5077, 0.861, 0.7078], ["N", 0.1121, 0.6225, 0.9003], ["O", 0.5218, 0.523, 0.9618], ["O", 0.7169, 0.3835, 0.7641], ["O", 0.3257, 0.0098, 0.7086], ["O", 0.7945, 0.5623, 0.7142], ["O", 0.1993, 0.4655, 0.7802], ["Zr", 0.7354, 0.5687, 0.8709], ["Zr", 0.5414, 0.825, 0.8666], ["O", 0.844, 0.2558, 0.7955], ["O", 0.1369, 0.8903, 0.9026], ["O", 0.1454, 0.1608, 0.7108], ["O", 0.8571, 0.7114, 0.9065], ["Zr", 0.3175, 0.8103, 0.6872], ["Lu", 0.5789, 0.165, 0.8746], ["O", 0.4852, 0.9945, 0.9623], ["O", 0.7954, 0.0394, 0.7295], ["N", 0.0051, 0.5151, 0.9582]]}, "structure_after_r2scan": {"lattice_angstrom": [[9.228, 5.328, 0.0], [-9.228, 5.328, 0.0], [0.0, 0.0, 44.248]], "sites_fractional": [["Si", 0.9993, 0.4996, 0.619], ["Si", 0.1668, 0.8343, 0.6188], ["Si", 0.0006, 0.0008, 0.6176], ["Si", 0.1654, 0.3334, 0.6185], ["Si", 0.3318, 0.667, 0.6195], ["Si", 0.3299, 0.1668, 0.6187], ["Si", 0.4978, 0.5021, 0.6211], ["Si", 0.6701, 0.8344, 0.6209], ["Si", 0.5012, 0.0014, 0.6206], ["Si", 0.6674, 0.3347, 0.6195], ["Si", 0.833, 0.665, 0.6194], ["Si", 0.8341, 0.1688, 0.6192], ["C", 0.1658, 0.6674, 0.6053], ["C", 0.3341, 0.0014, 0.6055], ["C", 0.1664, 0.1676, 0.6042], ["C", 0.3331, 0.5013, 0.6054], ["C", 0.5022, 0.8341, 0.6065], ["C", 0.4991, 0.3348, 0.6064], ["C", 0.666, 0.667, 0.6063], ["C", 0.833, 0.0008, 0.6055], ["C", 0.6666, 0.1678, 0.6054], ["C", 0.8327, 0.4996, 0.605], ["C", 0.9995, 0.8323, 0.6049], ["C", 0.9997, 0.3338, 0.605], ["Si", 0.1663, 0.6666, 0.5625], ["Si", 0.3338, 0.0003, 0.5626], ["Si", 0.1668, 0.1669, 0.562], ["Si", 0.3336, 0.5004, 0.5627], ["Si", 0.5008, 0.8335, 0.5631], ["Si", 0.4998, 0.3337, 0.5629], ["Si", 0.666, 0.6667, 0.563], ["Si", 0.8327, 0.9998, 0.5626], ["Si", 0.6664, 0.1667, 0.5627], ["Si", 0.8331, 0.4997, 0.5625], ["Si", 0.9999, 0.8326, 0.5623], ["Si", 0.9997, 0.3333, 0.5624], ["C", 0.1667, 0.5, 0.5483], ["C", 0.3333, 0.8333, 0.5483], ["C", 0.1667, 1.0, 0.5483], ["C", 0.3333, 0.3333, 0.5483], ["C", 0.5, 0.6667, 0.5483], ["C", 0.5, 0.1667, 0.5483], ["C", 0.6667, 0.5, 0.5483], ["C", 0.8333, 0.8333, 0.5483], ["C", 0.6667, 1.0, 0.5483], ["C", 0.8333, 0.3333, 0.5483], ["C", 0.0, 0.6667, 0.5483], ["C", 0.0, 0.1667, 0.5483], ["Si", 0.1667, 0.5, 0.5055], ["Si", 0.3333, 0.8333, 0.5055], ["Si", 0.1667, 1.0, 0.5055], ["Si", 0.3333, 0.3333, 0.5055], ["Si", 0.5, 0.6667, 0.5055], ["Si", 0.5, 0.1667, 0.5055], ["Si", 0.6667, 0.5, 0.5055], ["Si", 0.8333, 0.8333, 0.5055], ["Si", 0.6667, 1.0, 0.5055], ["Si", 0.8333, 0.3333, 0.5055], ["Si", 0.0, 0.6667, 0.5055], ["Si", 0.0, 0.1667, 0.5055], ["C", 0.1667, 0.6667, 0.4913], ["C", 0.3333, 0.0, 0.4913], ["C", 0.1667, 0.1667, 0.4913], ["C", 0.3333, 0.5, 0.4913], ["C", 0.5, 0.8333, 0.4913], ["C", 0.5, 0.3333, 0.4913], ["C", 0.6667, 0.6667, 0.4913], ["C", 0.8333, 0.0, 0.4913], ["C", 0.6667, 0.1667, 0.4913], ["C", 0.8333, 0.5, 0.4913], ["C", 0.0, 0.8333, 0.4913], ["C", 0.0, 0.3333, 0.4913], ["Si", 0.1667, 0.6667, 0.4486], ["Si", 0.3333, 0.0, 0.4486], ["Si", 0.1667, 0.1667, 0.4486], ["Si", 0.3333, 0.5, 0.4486], ["Si", 0.5, 0.8333, 0.4486], ["Si", 0.5, 0.3333, 0.4486], ["Si", 0.6667, 0.6667, 0.4486], ["Si", 0.8333, 0.0, 0.4486], ["Si", 0.6667, 0.1667, 0.4486], ["Si", 0.8333, 0.5, 0.4486], ["Si", 0.0, 0.8333, 0.4486], ["Si", 0.0, 0.3333, 0.4486], ["C", 1.0, 0.5, 0.4345], ["C", 0.1667, 0.8333, 0.4345], ["C", 0.0, 0.0, 0.4345], ["C", 0.1667, 0.3333, 0.4345], ["C", 0.3333, 0.6667, 0.4345], ["C", 0.3333, 0.1667, 0.4345], ["C", 0.5, 0.5, 0.4345], ["C", 0.6667, 0.8333, 0.4345], ["C", 0.5, 1.0, 0.4345], ["C", 0.6667, 0.3333, 0.4345], ["C", 0.8333, 0.6667, 0.4345], ["C", 0.8333, 0.1667, 0.4345], ["Si", 1.0, 0.5, 0.3917], ["Si", 0.1667, 0.8333, 0.3917], ["Si", 0.0, 0.0, 0.3917], ["Si", 0.1667, 0.3333, 0.3917], ["Si", 0.3333, 0.6667, 0.3917], ["Si", 0.3333, 0.1667, 0.3917], ["Si", 0.5, 0.5, 0.3917], ["Si", 0.6667, 0.8333, 0.3917], ["Si", 0.5, 1.0, 0.3917], ["Si", 0.6667, 0.3333, 0.3917], ["Si", 0.8333, 0.6667, 0.3917], ["Si", 0.8333, 0.1667, 0.3917], ["C", 0.1667, 0.6667, 0.3775], ["C", 0.3333, 0.0, 0.3775], ["C", 0.1667, 0.1667, 0.3775], ["C", 0.3333, 0.5, 0.3775], ["C", 0.5, 0.8333, 0.3775], ["C", 0.5, 0.3333, 0.3775], ["C", 0.6667, 0.6667, 0.3775], ["C", 0.8333, 0.0, 0.3775], ["C", 0.6667, 0.1667, 0.3775], ["C", 0.8333, 0.5, 0.3775], ["C", 0.0, 0.8333, 0.3775], ["C", 0.0, 0.3333, 0.3775], ["H", 0.1667, 0.6667, 0.3533], ["H", 0.3333, 0.0, 0.3533], ["H", 0.1667, 0.1667, 0.3533], ["H", 0.3333, 0.5, 0.3533], ["H", 0.5, 0.8333, 0.3533], ["H", 0.5, 0.3333, 0.3533], ["H", 0.6667, 0.6667, 0.3533], ["H", 0.8333, 0.0, 0.3533], ["H", 0.6667, 0.1667, 0.3533], ["H", 0.8333, 0.5, 0.3533], ["H", 0.0, 0.8333, 0.3533], ["H", 0.0, 0.3333, 0.3533], ["Si", 0.9998, 0.5001, 0.9978], ["Si", 0.1668, 0.8325, 0.0008], ["Si", 0.0015, 0.9969, 0.0007], ["Si", 0.1697, 0.3321, 0.9977], ["Si", 0.3326, 0.6648, 0.999], ["Si", 0.3319, 0.1665, 0.9993], ["Si", 0.5027, 0.5027, 0.9997], ["Si", 0.6684, 0.8312, 0.0026], ["Si", 0.496, 0.9983, 0.0002], ["Si", 0.6635, 0.3327, 0.9994], ["Si", 0.834, 0.6653, 0.0007], ["Si", 0.8304, 0.1628, 0.0005], ["C", 0.1667, 0.6655, 0.0136], ["C", 0.332, 0.0001, 0.0141], ["C", 0.1672, 0.1663, 0.014], ["C", 0.3346, 0.5, 0.0134], ["C", 0.4993, 0.8324, 0.0138], ["C", 0.4983, 0.3336, 0.0136], ["C", 0.6682, 0.6651, 0.015], ["C", 0.8343, 0.9993, 0.0148], ["C", 0.6643, 0.1651, 0.0137], ["C", 0.833, 0.4981, 0.0136], ["C", 0.0003, 0.8305, 0.0147], ["C", 0.0001, 0.3322, 0.0124], ["Si", 0.1663, 0.6659, 0.0565], ["Si", 0.3329, 0.0002, 0.0569], ["Si", 0.1671, 0.1671, 0.0565], ["Si", 0.3333, 0.4996, 0.0563], ["Si", 0.4993, 0.8329, 0.0568], ["Si", 0.4993, 0.3334, 0.0565], ["Si", 0.6668, 0.6658, 0.0573], ["Si", 0.8338, 0.0004, 0.0572], ["Si", 0.6662, 0.1664, 0.0567], ["Si", 0.8336, 0.4995, 0.0565], ["Si", 0.0001, 0.8326, 0.0571], ["Si", 0.0002, 0.3334, 0.056], ["C", 0.1667, 0.5, 0.071], ["C", 0.3333, 0.8333, 0.071], ["C", 0.1667, 1.0, 0.071], ["C", 0.3333, 0.3333, 0.071], ["C", 0.5, 0.6667, 0.071], ["C", 0.5, 0.1667, 0.071], ["C", 0.6667, 0.5, 0.071], ["C", 0.8333, 0.8333, 0.071], ["C", 0.6667, 1.0, 0.071], ["C", 0.8333, 0.3333, 0.071], ["C", 0.0, 0.6667, 0.071], ["C", 0.0, 0.1667, 0.071], ["Si", 0.1667, 0.5, 0.1138], ["Si", 0.3333, 0.8333, 0.1138], ["Si", 0.1667, 1.0, 0.1138], ["Si", 0.3333, 0.3333, 0.1138], ["Si", 0.5, 0.6667, 0.1138], ["Si", 0.5, 0.1667, 0.1138], ["Si", 0.6667, 0.5, 0.1138], ["Si", 0.8333, 0.8333, 0.1138], ["Si", 0.6667, 1.0, 0.1138], ["Si", 0.8333, 0.3333, 0.1138], ["Si", 0.0, 0.6667, 0.1138], ["Si", 0.0, 0.1667, 0.1138], ["C", 0.1667, 0.6667, 0.1281], ["C", 0.3333, 0.0, 0.1281], ["C", 0.1667, 0.1667, 0.1281], ["C", 0.3333, 0.5, 0.1281], ["C", 0.5, 0.8333, 0.1281], ["C", 0.5, 0.3333, 0.1281], ["C", 0.6667, 0.6667, 0.1281], ["C", 0.8333, 0.0, 0.1281], ["C", 0.6667, 0.1667, 0.1281], ["C", 0.8333, 0.5, 0.1281], ["C", 0.0, 0.8333, 0.1281], ["C", 0.0, 0.3333, 0.1281], ["Si", 0.1667, 0.6667, 0.1707], ["Si", 0.3333, 0.0, 0.1707], ["Si", 0.1667, 0.1667, 0.1707], ["Si", 0.3333, 0.5, 0.1707], ["Si", 0.5, 0.8333, 0.1707], ["Si", 0.5, 0.3333, 0.1707], ["Si", 0.6667, 0.6667, 0.1707], ["Si", 0.8333, 0.0, 0.1707], ["Si", 0.6667, 0.1667, 0.1707], ["Si", 0.8333, 0.5, 0.1707], ["Si", 0.0, 0.8333, 0.1707], ["Si", 0.0, 0.3333, 0.1707], ["C", 1.0, 0.5, 0.1848], ["C", 0.1667, 0.8333, 0.1848], ["C", 0.0, 0.0, 0.1848], ["C", 0.1667, 0.3333, 0.1848], ["C", 0.3333, 0.6667, 0.1848], ["C", 0.3333, 0.1667, 0.1848], ["C", 0.5, 0.5, 0.1848], ["C", 0.6667, 0.8333, 0.1848], ["C", 0.5, 1.0, 0.1848], ["C", 0.6667, 0.3333, 0.1848], ["C", 0.8333, 0.6667, 0.1848], ["C", 0.8333, 0.1667, 0.1848], ["Si", 1.0, 0.5, 0.2276], ["Si", 0.1667, 0.8333, 0.2276], ["Si", 0.0, 0.0, 0.2276], ["Si", 0.1667, 0.3333, 0.2276], ["Si", 0.3333, 0.6667, 0.2276], ["Si", 0.3333, 0.1667, 0.2276], ["Si", 0.5, 0.5, 0.2276], ["Si", 0.6667, 0.8333, 0.2276], ["Si", 0.5, 1.0, 0.2276], ["Si", 0.6667, 0.3333, 0.2276], ["Si", 0.8333, 0.6667, 0.2276], ["Si", 0.8333, 0.1667, 0.2276], ["C", 0.1667, 0.6667, 0.2419], ["C", 0.3333, 0.0, 0.2419], ["C", 0.1667, 0.1667, 0.2419], ["C", 0.3333, 0.5, 0.2419], ["C", 0.5, 0.8333, 0.2419], ["C", 0.5, 0.3333, 0.2419], ["C", 0.6667, 0.6667, 0.2419], ["C", 0.8333, 0.0, 0.2419], ["C", 0.6667, 0.1667, 0.2419], ["C", 0.8333, 0.5, 0.2419], ["C", 0.0, 0.8333, 0.2419], ["C", 0.0, 0.3333, 0.2419], ["H", 0.1667, 0.6667, 0.2661], ["H", 0.3333, 0.0, 0.2661], ["H", 0.1667, 0.1667, 0.2661], ["H", 0.3333, 0.5, 0.2661], ["H", 0.5, 0.8333, 0.2661], ["H", 0.5, 0.3333, 0.2661], ["H", 0.6667, 0.6667, 0.2661], ["H", 0.8333, 0.0, 0.2661], ["H", 0.6667, 0.1667, 0.2661], ["H", 0.8333, 0.5, 0.2661], ["H", 0.0, 0.8333, 0.2661], ["H", 0.0, 0.3333, 0.2661], ["O", 0.7397, 0.8957, 0.7927], ["O", 0.3259, 0.6585, 0.9618], ["O", 0.6235, 0.6658, 0.7298], ["Zr", 0.7374, 0.7045, 0.6914], ["O", 0.2795, 0.4227, 0.8975], ["O", 0.3239, 0.6732, 0.6563], ["O", 0.2901, 0.489, 0.7163], ["O", 0.1677, 0.8349, 0.9628], ["O", 0.6667, 0.3327, 0.6572], ["O", 0.228, 0.8796, 0.8124], ["Zr", 0.1633, 0.2664, 0.8674], ["Zr", 0.4899, 0.1735, 0.6849], ["O", 0.0011, 0.2781, 0.8473], ["N", 0.944, 0.3597, 0.7243], ["Zr", 0.9661, 0.9088, 0.8843], ["O", 0.2889, 0.2862, 0.833], ["Lu", 0.3387, 0.9885, 0.7648], ["Lu", 0.5687, 0.838, 0.7527], ["O", 0.3218, 0.1653, 0.6571], ["O", 0.3487, 0.7671, 0.7645], ["O", 0.0389, 0.5927, 0.7716], ["O", 0.356, 0.7108, 0.8437], ["Lu", 0.0344, 0.8909, 0.8085], ["O", 0.9586, 0.7614, 0.8516], ["Zr", 0.3128, 0.3691, 0.6867], ["Zr", 0.8483, 0.0842, 0.8199], ["N", 0.7774, 0.3919, 0.8821], ["O", 0.6926, 0.4925, 0.8282], ["O", 0.0501, 0.1199, 0.7839], ["Zr", 0.1864, 0.5025, 0.933], ["N", 0.1776, 0.3335, 0.9587], ["O", 0.6578, 0.7178, 0.8534], ["Zr", 0.9876, 0.0362, 0.7411], ["O", 0.8175, 0.1483, 0.9625], ["O", 0.3345, 0.1658, 0.9619], ["Zr", 0.9765, 0.7044, 0.7408], ["O", 0.5635, 0.0424, 0.7614], ["O", 0.6839, 0.1235, 0.9092], ["Zr", 0.7584, 0.2173, 0.7525], ["O", 0.1166, 0.1168, 0.8992], ["Lu", 0.6166, 0.9433, 0.9356], ["O", 0.4658, 0.328, 0.7074], ["Zr", 0.6834, 0.0154, 0.6851], ["O", 0.4362, 0.1945, 0.9018], ["Zr", 0.9803, 0.4348, 0.8729], ["O", 0.8219, 0.925, 0.9118], ["Lu", 0.1988, 0.7838, 0.865], ["O", 0.3708, 0.2173, 0.7684], ["O", 0.8288, 0.6587, 0.6562], ["Zr", 0.1225, 0.9727, 0.6851], ["O", 0.5388, 0.7483, 0.9096], ["O", 0.9954, 0.3177, 0.9093], ["Lu", 0.9923, 0.1381, 0.9364], ["O", 0.8358, 0.6682, 0.9629], ["O", 0.1694, 0.3309, 0.6551], ["Zr", 0.0172, 0.6906, 0.934], ["O", 0.0985, 0.915, 0.7591], ["O", 0.1751, 0.8457, 0.6565], ["N", 0.5023, 0.0039, 0.6599], ["O", 0.6863, 0.8424, 0.6596], ["Zr", 0.1404, 0.5179, 0.7387], ["Lu", 0.3957, 0.3442, 0.9288], ["Lu", 0.5707, 0.441, 0.7471], ["O", 0.5867, 0.5121, 0.904], ["O", 0.9832, 0.0209, 0.8435], ["O", 0.8615, 0.6894, 0.7853], ["O", 0.9915, 0.4939, 0.6558], ["O", 0.0435, 0.5646, 0.835], ["O", 0.6722, 0.823, 0.9656], ["Lu", 0.8574, 0.4795, 0.8025], ["O", 0.6718, 0.1984, 0.7063], ["Lu", 0.3324, 0.009, 0.9304], ["O", 0.0095, 0.9994, 0.6542], ["Lu", 0.6679, 0.6646, 0.8073], ["N", 0.1252, 0.6848, 0.7142], ["O", 0.4828, 0.5085, 0.7841], ["Zr", 0.8565, 0.4194, 0.6897], ["N", 0.9336, 0.8545, 0.7114], ["O", 0.4899, 0.5043, 0.6586], ["O", 0.0019, 0.9898, 0.9645], ["O", 0.8261, 0.1648, 0.6564], ["Lu", 0.2287, 0.6539, 0.8029], ["Lu", 0.8019, 0.3171, 0.934], ["O", 0.6584, 0.3308, 0.9628], ["O", 0.4182, 0.9221, 0.8871], ["Zr", 0.2793, 0.3182, 0.7898], ["Zr", 0.6824, 0.6867, 0.933], ["O", 0.6727, 0.0181, 0.8473], ["O", 0.5062, 0.8526, 0.7078], ["N", 0.1093, 0.6125, 0.9004], ["O", 0.5205, 0.518, 0.962], ["O", 0.713, 0.372, 0.7644], ["O", 0.3233, 0.0008, 0.7087], ["O", 0.7914, 0.5509, 0.7138], ["O", 0.1964, 0.4535, 0.7803], ["Zr", 0.7349, 0.5571, 0.8713], ["Zr", 0.538, 0.8112, 0.8667], ["O", 0.8387, 0.2427, 0.7957], ["O", 0.1351, 0.8803, 0.9028], ["O", 0.142, 0.1498, 0.7112], ["O", 0.8561, 0.7006, 0.9066], ["Zr", 0.316, 0.8028, 0.687], ["Lu", 0.5785, 0.1526, 0.875], ["O", 0.482, 0.9898, 0.9627], ["O", 0.7918, 0.03, 0.7296], ["N", 0.0037, 0.5094, 0.9582]]}, "definitions": "The barrier for holes is the channel's valence edge less the insulator's, and that for electrons is the insulator's conduction edge less the channel's. By our own rule, the glass's valence edge passes over one filled level for every 20 anions, which in oxides usually puts it 0.2 to 0.7 eV under the highest, and with nitrogen can put it further. Its conduction edge passes over up to as many empty levels that are spread over fewer than ten atoms.", "run_times": ["r²SCAN and HSE06 on the channel's crystal (8 atoms): 8 s on 16 vCPUs (Intel Xeon).", "melt, quench and vibrations of the glass with PET-MAD, 6 runs (95 atoms): 1,114 to 2,303 s each on 4 vCPUs (AMD EPYC, Intel Xeon).", "r²SCAN relaxation of the glass in the DFT code, 6 runs (95 atoms): 210 to 683 s each on 16 vCPUs (Intel Xeon).", "levels of the glass in the DFT code, once with HSE06 and twice with dielectric-dependent PBE0, 6 runs (95 atoms): 514 to 1,696 s each on 16 vCPUs (Intel Xeon).", "melt and quench of the insulator on the channel with PET-MAD, 10 runs (274 atoms): 1,261 to 1,899 s each on 16 vCPUs (AMD EPYC).", "r²SCAN relaxation of the stack in the DFT code, 10 runs (370 atoms): 257 to 651 s each on 16 vCPUs (Intel Xeon)."]}